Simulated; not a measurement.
{"formula": "Cu2MgSiSe2S2", "space_group": "Fmm2", "property": "point defect", "of": {"defect": "Se vacancy"}, "method": {"name": "HSE06 supercell at one k-point, with the atoms held where r²SCAN left them after a search in PBEsol, and corrected for its size", "program": "VASP 6.6.1, with our DFT code for the band gap and the permittivities, and pydefect 0.10.1 for the correction", "known_error": "Seven anion vacancies' levels were 0.5 eV from measured ones on average."}, "notes": ["Charges from +2 to 0 were calculated, in a supercell of 48 atoms whose images lie 10.2 Å apart. There, at one mean-value k-point, away from Γ, VASP relaxed seven defect structures with PBEsol, and then, with r²SCAN, the best at each charge that the defect held. A relaxation stops, often at its first step in the second functional, once it is predicted to gain under 4 meV more in the first or 8 meV in the second, and that gain is counted. One that runs out of steps may have up to 50 meV left. The size correction (after Kumagai and Oba) uses a static permittivity of 8.5 to 8.9 by axis.", "Only the nearest neighbours are listed, so longer bonds may be left out.", "The remaining notes are on the crystal's structure and ground state.", "r²SCAN puts Cu's and Ag's filled d levels too high, so such a compound's gap is typically 0.6 to 1.1 eV too narrow, and can close."], "caution": "Some of these results are doubtful; see the notes after them.", "structure": {"cell": {"a": 7.811, "b": 7.832, "c": 10.548}, "sites": [["Cu", "8b", 0.25, 0.25, 0], ["Mg", "4a", 0, 0, 0.2234], ["Si", "4a", 0, 0, 0.7328], ["Se", "8c", 0, 0.2318, 0.864], ["S", "8d", 0.2214, 0, 0.6101]], "relaxed_in": "r²SCAN", "starting_structure": "a calculated one from the Open Quantum Materials Database"}, "values": {"host_band_gap_eV": 2.41, "stable_charges": null, "transition_levels": [{"charges": "+2/0", "above_valence_band_eV": 0.25, "below_conduction_band_eV": 2.16}]}, "ground_state": {"method": "r²SCAN", "program": "our DFT code", "energy_above_hull_meV_per_atom": 25, "magnetic_order": "none"}, "notes_on_the_results": {"notes": ["VASP then ran HSE06 on three of the defect's structures and on the perfect cell, with the atoms held. Those are the states that were stable in r²SCAN or might become so, and the hybrid hasn't tested any other charge. The valence-band top is the perfect cell's highest level, moved by r²SCAN's step from its k-point to the true top, and the gap of 2.4 eV is HSE06's by our DFT code.", "The study in r²SCAN has these doubts. A separate search, for the crystal's doping limits, found this defect lower, with a formation energy at the valence-band top of 4.45 eV at a charge of −1 and 6.43 eV at −2. So which charges are stable isn't settled, nor is any level or energy that this undercuts. With the Fermi level at the conduction-band bottom, S on Se's site and a distant vacancy of S together cost 0.8 eV less, so there this vacancy may turn into such a pair. The hybrid ran only on its structures, so a level beside a charge of −1 and −2 isn't settled here either.", "As the Fermi level rises through the gap, the defect's charge seems to go from +2 to 0. (+2/0) lies 0.25 eV above the valence-band top and 2.16 eV below the conduction-band bottom. It takes more than one electron at once (negative U), and there the charge +1 lies 0.35 eV higher. No negative state was found to be stable in the gap.", "Counting from the valence-band top, the study from r²SCAN's energies, in the same gap, has (+2/0) at 0.38 eV.", "At a charge of +2, one Si atom nearby moves 1.0 Å away from the site, and then has 2 S at 2.10 Å and 1 Se at 2.25 Å. At a charge of 0, its nearest Si (at first 2.28 Å away) moves about 0.3 Å inwards, its 2 nearest Cu (at first 2.43 Å away) move about 0.45 Å outwards, and its nearest Mg (at first 2.57 Å away) moves about 0.5 Å inwards.", "No run was made at a negative charge, since the search stops where PBEsol shows no level of the defect's own for more electrons, so such a state isn't ruled out. That near the valence-band top, and at so high a charge, (+2/0) may not lie in the gap at all, given the error of the correction for the cell's size.", "HSE06 often makes so wide a gap too narrow, by a few tenths of an eV or, in the widest, by over 2 eV, so levels may lie further from one edge or both than is given, and one just inside the true gap may be missed."]}, "run_times": {"this_property": ["Our DFT code, r²SCAN single point (8 atoms, 4×4×4 k-mesh): 8 s on 4 vCPUs (AMD EPYC).", "Our DFT code, HSE06 single point with band energies (8 atoms, 4×4×4 k-mesh, bands at 3 k-points): 46 s on 16 vCPUs (AMD EPYC).", "Our DFT code, r²SCAN single point with band energies (8 atoms, 128 k-points, bands at 4 k-points): 9 s on 4 vCPUs (AMD EPYC).", "Our DFT code, r²SCAN DFPT Γ-point phonons, permittivity and Born charges with their ground state (8 atoms, 96 k-points, further k-points of its own for the field's response): 42 s on 16 vCPUs (AMD EPYC).", "pydefect, finite-size charge corrections, 8 runs: 2 to 3 s each on 4 vCPUs (AMD EPYC), summing to 23 s.", "Its runs, timed or not, include those on the perfect crystal, and the semilocal search for the defect's structures."]}}